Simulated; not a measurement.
{"material": "amorphous SiO₂/largely crystalline HfO₂ with an oxide layer of 50% Sr and 50% Zr, at 10.9×10¹⁴ cations/cm²", "family": "thinner and thicker dipole layers between amorphous silica and largely crystalline hafnia", "design": {"dopant": "Zr", "codopant": "Sr", "share": 50, "cations": 12}, "added_cations_1e14_per_cm2": {"Sr": 5.44, "Zr": 5.44}, "method": "Learned potentials made this structure. NEP89 quenched the two films, and PET-MAD relaxed them, and then, with every mass set to 25 u, melted the middle of the stack at 5000 K, held it at 3200 K for 4.5 ps, cooled it to 1400 K in 9 ps and then to 100 K, and relaxed it. r²SCAN at 500 eV (PAW, Γ point, dipole correction) then relaxed it for up to 12 steps, towards 0.12 eV/Å. Atoms tagged 0 stayed where the potentials put them, and those tagged 2 moved as one body. The undoped stacks' and crystalline oxides' values were calculated beforehand in the DFT code, with the same PAW files. A threshold shift is the vacuum step of a blank, which is the same stack with a layer of HfO₂, less this stack's. The blank's layer has as many cations as this one. What HSE06 adds to the blank is taken from a blank with eight. No cell was tested for whether bonds still join the silica to the hafnia.", "check_against_measurements": "At this dose the method failed its check. With La, Al and Y, mean shifts from the blank were 0.37 V off, where predicting no shift gives 0.29, though the three came out in the measured order. From the stack with no layer, which wasn't the check's zero, they were 0.20 V off. The measured values were interpolated or scaled from other doses, and the other elements and quantities are unchecked at this one. Measured with Sr alone, in other stacks: the most negative of five caps of unknown dose (Kirsch et al., Applied Physics Letters, 2008), whose shifts were 0.25 to 0.6 V in size (Sivasubramani et al., VLSI Symposium 2007). No measured shift was compared for Zr.", "limits": "There is no silicon channel, gate metal or fixed charge, and the layer was put at the interface by hand. The potentials have no explicit long-range electrostatics. PET-MAD's energies favour large dipoles more than r²SCAN's do, so it probably exaggerates differences between layers. The slab's free faces can set its gap. The melt's height is fixed by an assumed volume for each oxide, which the added thickness mostly repeats.", "note": "This is one small glass. Its step scatters from glass to glass by 0.6 to 1.2 V, depending on the layer, so only the mean of many is a prediction. A state's shares are as the DFT code divides it among the atoms, and another division would give other shares.", "zero_of_the_shifts": "The blank only adds HfO₂ to HfO₂, which should shift nothing, yet its vacuum step lies 0.41 ± 0.05 V from that of the stack with no layer, for an unknown cause. So the zero of these shifts is unsure by about that much, and those from the blank were mostly more negative than the measured ones.", "threshold_shift_of_all_cells_V": {"mean": -0.906, "standard_error": 0.074, "cells": 127, "mean_from_the_stack_with_no_layer": -0.501}, "r2SCAN": {"vacuum_step_hafnia_less_silica_eV": -1.149, "slab_gap_eV": 4.029, "highest_filled_state_shares": {"O": 0.94, "Si": 0.05, "Hf": 0.0, "Sr": 0.01, "Zr": 0.0}, "lowest_empty_state_shares": {"O": 0.39, "Si": 0.0, "Hf": 0.6, "Sr": 0.0, "Zr": 0.01}, "threshold_shift_V": -0.896, "largest_force_left_eV_per_angstrom": 0.098, "dopants": {"Sr": {"effective_coordination_number": 5.58, "oxygen_bond_angstrom": 2.558, "share_of_its_oxygens_on_Si": 0.43, "share_of_its_oxygens_on_Hf": 0.37}, "Zr": {"effective_coordination_number": 4.94, "oxygen_bond_angstrom": 2.063, "share_of_its_oxygens_on_Si": 0.23, "share_of_its_oxygens_on_Hf": 0.36}}, "Si_O_Si_bridges": 43, "oxygens_on_one_Si": 10, "O_O_bonds": 0}, "structure_from_the_learned_potentials": {"cell_angstrom": [10.5, 10.5, 30.0], "elements": "O O O O Si O O Si O O O Si O O Si O O Si O O O O O O O O O O Si O Si O Si O O Si O Si O O O O Si O Si O O Si O O Si Si Si O O Si O O O O O Si Si O Si Si O Si Si Si O O O O O O O O O O Hf Hf Hf Hf Hf O Hf O O Hf Hf O O O O O O O O Hf O O O Hf Hf O Hf O O Hf Hf O Hf O O Hf O O O O O O Hf O O Hf Hf Hf O O Hf Hf Hf O Hf O O O O O O O O O Sr O O O O Zr Zr O Sr O O O O Zr O O O O Zr Sr Zr O O Sr O Zr O Sr Sr O", "tags": "010000101011000010001100101101100111011101101010101010001111111000110110212121212221211122121222221122121221111222212111122112112111222211111221111111111111111111111111111111", "positions_angstrom": [[1.927, 1.31, 7.45], [8.381, 8.089, 12.459], [3.949, 4.829, 5.679], [0.362, 1.265, 5.329], [1.901, 1.433, 5.817], [4.692, 8.739, 5.195], [6.347, 7.025, 11.497], [2.369, 4.428, 5.809], [6.592, 1.401, 14.442], [0.579, 6.617, 7.253], [0.609, 4.251, 11.559], [5.356, 6.593, 10.246], [9.398, 4.539, 7.03], [5.057, 4.369, 7.88], [8.849, 8.543, 5.875], [2.846, 0.21, 5.303], [2.233, 7.312, 13.029], [0.757, 1.27, 8.566], [10.086, 7.746, 5.153], [2.122, 8.178, 5.674], [1.186, 1.791, 12.299], [9.008, 5.821, 11.556], [7.41, 8.107, 5.242], [7.438, 3.297, 8.255], [5.494, 2.789, 10.105], [5.612, 6.641, 6.488], [5.045, 7.731, 9.14], [0.434, 9.525, 11.839], [5.364, 5.053, 6.449], [8.716, 3.358, 10.683], [4.451, 2.587, 11.362], [6.166, 9.104, 7.313], [8.04, 3.655, 6.778], [3.016, 3.145, 10.872], [10.346, 5.151, 9.31], [9.168, 8.313, 9.003], [9.86, 1.13, 7.762], [8.197, 1.158, 14.591], [4.312, 0.962, 11.723], [0.767, 2.436, 9.693], [2.357, 2.89, 5.255], [9.186, 9.788, 9.775], [7.957, 7.033, 11.296], [6.804, 4.389, 5.968], [1.446, 2.88, 11.172], [1.598, 4.3, 7.264], [4.08, 8.886, 11.935], [5.981, 8.136, 6.005], [6.518, 9.936, 11.956], [1.528, 5.65, 5.054], [5.037, 10.071, 11.304], [9.491, 1.085, 6.175], [6.101, 3.861, 9.038], [8.904, 10.156, 5.723], [3.611, 9.394, 7.501], [0.962, 7.053, 5.736], [4.868, 3.24, 12.763], [0.187, 7.963, 9.545], [8.065, 7.414, 9.734], [1.181, 10.445, 9.42], [6.211, 5.289, 9.809], [7.348, 9.174, 13.176], [3.703, 7.296, 12.36], [8.875, 8.168, 7.449], [4.966, 9.235, 8.392], [0.256, 5.11, 7.768], [3.94, 6.384, 11.03], [9.719, 4.551, 10.701], [3.306, 9.262, 5.901], [0.283, 9.424, 10.293], [5.124, 10.2, 9.67], [8.444, 2.309, 5.955], [2.6, 6.745, 24.884], [2.514, 0.45, 21.308], [2.596, 1.496, 24.887], [5.98, 3.002, 21.112], [6.098, 9.185, 24.942], [7.966, 0.775, 19.212], [4.345, 1.535, 22.932], [6.307, 4.511, 15.018], [9.599, 5.374, 23.412], [4.349, 2.788, 24.516], [0.85, 8.037, 24.514], [9.686, 4.259, 19.235], [7.847, 8.038, 24.514], [0.785, 0.401, 19.353], [0.904, 7.011, 20.723], [9.568, 0.433, 21.288], [7.848, 1.538, 22.932], [0.849, 2.787, 24.515], [0.786, 1.799, 20.815], [2.599, 9.186, 24.946], [0.88, 5.628, 19.232], [0.85, 4.259, 23.126], [0.844, 1.537, 22.93], [2.599, 3.937, 24.944], [9.597, 6.742, 24.884], [7.846, 6.788, 22.93], [2.56, 3.025, 21.14], [2.59, 9.742, 19.664], [6.097, 6.744, 24.884], [9.599, 3.933, 24.938], [2.604, 8.167, 21.015], [2.601, 0.124, 23.417], [9.637, 9.636, 19.608], [6.098, 1.495, 24.887], [6.098, 5.374, 23.413], [8.597, 6.1, 18.773], [9.602, 5.598, 21.211], [8.068, 6.872, 20.726], [4.308, 2.027, 20.939], [7.848, 9.511, 23.126], [6.098, 0.124, 23.417], [9.599, 9.182, 24.938], [6.099, 3.936, 24.941], [7.754, 2.051, 20.894], [4.346, 6.785, 22.927], [6.739, 7.253, 16.912], [4.666, 8.546, 19.504], [9.367, 3.412, 17.375], [6.164, 6.182, 21.003], [4.348, 4.259, 23.127], [4.348, 8.036, 24.514], [0.07, 7.548, 15.978], [8.581, 1.0, 16.147], [7.849, 2.788, 24.515], [6.15, 9.971, 19.489], [7.835, 2.096, 17.602], [4.348, 9.509, 23.128], [2.571, 5.638, 21.291], [2.497, 4.374, 19.609], [4.245, 6.927, 20.739], [9.6, 0.124, 23.415], [0.852, 9.51, 23.128], [2.599, 5.374, 23.414], [7.848, 4.26, 23.125], [6.211, 0.405, 21.27], [3.726, 2.074, 15.689], [3.916, 3.046, 18.841], [9.733, 8.149, 20.98], [9.118, 2.261, 13.91], [9.599, 1.492, 24.887], [0.848, 6.785, 22.93], [9.595, 2.975, 20.906], [4.654, 8.578, 16.862], [4.309, 0.611, 19.539], [5.852, 0.117, 17.593], [0.935, 3.109, 19.159], [6.02, 2.696, 17.011], [8.799, 7.251, 16.965], [2.868, 6.436, 14.979], [0.887, 0.171, 15.446], [5.909, 4.964, 18.126], [7.606, 8.626, 19.779], [0.995, 8.459, 19.101], [4.544, 6.665, 13.613], [7.718, 3.419, 19.279], [1.0, 9.241, 16.687], [4.48, 6.171, 16.158], [2.876, 10.2, 17.646], [3.917, 5.81, 19.15], [1.544, 5.032, 14.937], [5.342, 2.869, 14.689], [0.479, 2.704, 15.402], [4.293, 1.49, 17.524], [6.436, 8.503, 14.289], [8.349, 6.396, 15.147], [10.328, 6.471, 13.692], [2.573, 8.293, 15.708], [6.306, 6.495, 15.015], [9.392, 9.121, 17.644], [2.063, 10.259, 13.329], [9.201, 1.296, 11.665], [8.414, 10.266, 13.725]]}, "structure_after_r2SCAN": {"cell_angstrom": [10.5, 10.5, 30.0], "elements": "O O O O Si O O Si O O O Si O O Si O O Si O O O O O O O O O O Si O Si O Si O O Si O Si O O O O Si O Si O O Si O O Si Si Si O O Si O O O O O Si Si O Si Si O Si Si Si O O O O O O O O O O Hf Hf Hf Hf Hf O Hf O O Hf Hf O O O O O O O O Hf O O O Hf Hf O Hf O O Hf Hf O Hf O O Hf O O O O O O Hf O O Hf Hf Hf O O Hf Hf Hf O Hf O O O O O O O O O Sr O O O O Zr Zr O Sr O O O O Zr O O O O Zr Sr Zr O O Sr O Zr O Sr Sr O", "tags": "010000101011000010001100101101100111011101101010101010001111111000110110212121212221211122121222221122121221111222212111122112112111222211111221111111111111111111111111111111", "positions_angstrom": [[1.927, 1.31, 7.45], [8.289, 8.367, 12.403], [3.949, 4.829, 5.679], [0.362, 1.265, 5.329], [1.901, 1.433, 5.817], [4.692, 8.739, 5.195], [6.346, 7.062, 11.535], [2.369, 4.428, 5.809], [6.606, 1.895, 14.232], [0.579, 6.617, 7.253], [0.594, 4.344, 11.518], [5.348, 6.644, 10.287], [9.398, 4.539, 7.03], [5.057, 4.369, 7.88], [8.849, 8.543, 5.875], [2.846, 0.21, 5.303], [2.253, 7.68, 12.987], [0.757, 1.27, 8.566], [10.086, 7.746, 5.153], [2.122, 8.178, 5.674], [1.231, 1.935, 12.241], [9.089, 6.08, 11.586], [7.41, 8.107, 5.242], [7.438, 3.297, 8.255], [5.503, 2.825, 10.059], [5.612, 6.641, 6.488], [5.058, 7.786, 9.178], [0.374, 9.571, 11.873], [5.364, 5.053, 6.449], [8.611, 3.647, 10.67], [4.389, 2.748, 11.25], [6.166, 9.104, 7.313], [8.04, 3.655, 6.778], [2.97, 3.263, 10.671], [10.348, 5.246, 9.301], [9.145, 8.372, 9.001], [9.86, 1.13, 7.762], [8.201, 1.599, 14.39], [4.26, 1.138, 11.65], [0.673, 2.47, 9.66], [2.357, 2.89, 5.255], [9.177, 9.863, 9.742], [7.938, 7.202, 11.32], [6.804, 4.389, 5.968], [1.424, 2.992, 11.078], [1.598, 4.3, 7.264], [4.125, 9.08, 11.803], [5.981, 8.136, 6.005], [6.542, 10.243, 11.796], [1.528, 5.65, 5.054], [5.035, 10.29, 11.191], [9.491, 1.085, 6.175], [6.122, 3.912, 9.032], [8.904, 10.156, 5.723], [3.611, 9.394, 7.501], [0.962, 7.053, 5.736], [4.772, 3.54, 12.575], [0.15, 8.015, 9.573], [8.005, 7.53, 9.742], [1.185, 10.483, 9.466], [6.168, 5.342, 9.807], [7.306, 9.527, 13.077], [3.703, 7.542, 12.302], [8.875, 8.168, 7.449], [4.966, 9.235, 8.392], [0.256, 5.11, 7.768], [3.91, 6.518, 11.051], [9.704, 4.757, 10.725], [3.306, 9.262, 5.901], [0.249, 9.476, 10.32], [5.111, 10.324, 9.565], [8.444, 2.309, 5.955], [2.706, 7.746, 24.676], [2.629, 1.397, 21.098], [2.702, 2.497, 24.678], [6.097, 3.936, 20.799], [6.204, 10.186, 24.734], [8.068, 1.611, 18.969], [4.451, 2.536, 22.724], [6.534, 5.056, 14.539], [9.704, 6.375, 23.204], [4.454, 3.79, 24.308], [0.955, 9.038, 24.306], [9.821, 5.072, 18.91], [7.953, 9.039, 24.306], [0.883, 1.262, 19.181], [0.984, 7.896, 20.506], [9.638, 1.387, 21.072], [7.953, 2.539, 22.723], [0.954, 3.788, 24.307], [0.907, 2.716, 20.599], [2.704, 10.187, 24.738], [0.97, 6.485, 19.019], [0.955, 5.26, 22.918], [0.95, 2.538, 22.722], [2.704, 4.938, 24.736], [9.702, 7.743, 24.676], [7.951, 7.789, 22.721], [2.678, 3.959, 20.938], [2.689, 10.626, 19.486], [6.202, 7.746, 24.676], [9.704, 4.934, 24.729], [2.683, 9.077, 20.824], [2.706, 1.125, 23.209], [9.71, 10.538, 19.4], [6.204, 2.497, 24.678], [6.204, 6.375, 23.205], [8.698, 6.911, 18.618], [9.737, 6.559, 21.051], [8.169, 7.75, 20.535], [4.424, 2.943, 20.7], [7.953, 10.512, 22.918], [6.204, 1.126, 23.208], [9.704, 10.183, 24.729], [6.204, 4.937, 24.733], [7.878, 2.944, 20.65], [4.452, 7.787, 22.719], [6.713, 7.824, 16.842], [4.776, 9.426, 19.375], [9.523, 4.155, 17.094], [6.256, 7.058, 20.851], [4.454, 5.26, 22.919], [4.453, 9.037, 24.306], [0.084, 8.19, 15.904], [8.604, 1.63, 15.949], [7.954, 3.79, 24.307], [6.247, 10.843, 19.289], [7.982, 2.892, 17.323], [4.454, 10.51, 22.919], [2.66, 6.561, 21.08], [2.605, 5.264, 19.39], [4.334, 7.828, 20.562], [9.705, 1.125, 23.206], [0.958, 10.511, 22.92], [2.704, 6.375, 23.206], [7.953, 5.262, 22.917], [6.319, 1.357, 21.052], [3.793, 2.799, 15.501], [4.024, 3.901, 18.632], [9.828, 9.07, 20.752], [9.148, 2.587, 13.591], [9.704, 2.493, 24.679], [0.953, 7.786, 22.722], [9.715, 3.905, 20.639], [4.707, 9.158, 16.815], [4.413, 1.477, 19.341], [5.875, 0.811, 17.378], [1.085, 3.957, 18.921], [6.133, 3.419, 16.767], [8.764, 8.044, 16.837], [2.897, 6.88, 14.974], [0.984, 0.69, 15.281], [5.96, 5.632, 18.144], [7.673, 9.477, 19.583], [1.117, 9.312, 18.874], [4.539, 6.988, 13.575], [7.866, 4.224, 18.984], [1.086, 9.829, 16.597], [4.558, 6.544, 16.077], [2.984, 10.951, 17.46], [4.004, 6.731, 18.954], [1.512, 5.558, 14.9], [5.448, 3.456, 14.461], [0.612, 3.169, 14.927], [4.373, 2.242, 17.311], [6.291, 8.961, 14.156], [8.351, 7.121, 15.064], [10.341, 7.147, 13.642], [2.64, 8.778, 15.648], [6.31, 6.982, 14.922], [9.465, 9.9, 17.484], [2.111, 10.444, 13.244], [9.124, 1.515, 11.441], [8.368, 10.607, 13.654]]}, "run_times": ["melt and quench of 2 cells with the learned potential PET-MAD, 64 runs (174 atoms): 2,868 to 5,263 s each on 4 vCPUs (AMD EPYC, Intel Xeon).", "r²SCAN relaxation, 127 runs (174 atoms): 126 to 1,047 s each on 16 vCPUs (AMD EPYC, Intel Xeon).", "HSE06 single point, 4 runs (174 atoms): 421 to 773 s each on 16 vCPUs (AMD EPYC)."]}